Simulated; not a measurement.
{"formula": "AuInS", "space_group": "P2_1/c", "property": "point defect", "of": {"defect": "In on Au's site"}, "method": {"name": "r²SCAN supercell at one k-point, searched from several starting structures in PBEsol, corrected for its size, and set against HSE06's band edges", "program": "VASP 6.6.1, with our DFT code for the band edges and the permittivity, and pydefect 0.10.1 for the correction"}, "notes": ["Charges from +2 to −2 were calculated, in a supercell of 48 atoms whose images lie 9.9 Å apart. There, at one mean-value k-point, away from Γ, VASP relaxed 20 defect structures with PBEsol, and then, with r²SCAN, the best at each charge that the defect held. A relaxation stops, often at its first step in the second functional, once it is predicted to gain under 4 meV more in the first or 8 meV in the second, and that gain is counted. One that runs out of steps may have up to 50 meV left. The size correction (after Kumagai and Oba) uses a static permittivity of 12 to 25 by axis.", "The remaining notes are on the crystal's structure and ground state.", "The gap in r²SCAN is typically 20 to 30% too narrow, by our tests."], "caution": "Some of these results are doubtful; see the notes after them.", "values": {"host_band_gap_eV": 1.39, "stable_charges": [2, 1, 0], "transition_levels": [{"charges": "+2/+1", "above_valence_band_eV": 0.93, "below_conduction_band_eV": 0.46}, {"charges": "+1/0", "above_valence_band_eV": 0.99, "below_conduction_band_eV": 0.4}], "formation_energy_with_fermi_level_at_valence_band_top_eV": {"+2": -0.3, "+1": 0.62, "0": 1.61, "-1": 3.15, "-2": 4.81}, "formation_energy_with_fermi_level_in_mid_gap_eV": 1.08, "growth_for_these_energies": {"favours_the_defect": "most", "chemical_potentials_from_elements_at_0_K_eV": {"In": -0.56, "Au": 0.0}, "in_equilibrium_with": ["the phases into which the crystal would decompose, in its place", "solid AuIn from our own calculations", "solid Au₁₀In₃ from the Materials Project"]}, "unpaired_electrons": {"+2": 0, "+1": 1, "0": 0}, "capture_of_a_carrier": {"charge_before": 1, "captures": "hole", "zero_phonon_line_eV": 0.93, "relaxation_energy_eV": 0.24, "mean_phonon_energy_meV": 16, "huang_rhys_factor": 15.3, "classical_barrier_to_nonradiative_capture_eV": 0.49, "emission_peak_if_radiative_eV": 0.69, "emission_width_at_300_K_eV": 0.27}}, "structure": {"cell": {"a": 6.608, "b": 6.419, "c": 7.206, "beta": 114.58}, "sites": [["Au", "4e", 0.2342, 0.2417, 0.2561], ["In", "4e", 0.3674, 0.6139, 0.1963], ["S", "4e", 0.1397, 0.6263, 0.8017]], "relaxed_in": "r²SCAN", "starting_structure": "a calculated one from the Alexandria database"}, "ground_state": {"method": "r²SCAN", "program": "our DFT code", "energy_above_hull_meV_per_atom": 42, "magnetic_order": "none"}, "notes_on_the_results": {"notes": ["Aligned by the mean electrostatic potential, HSE06's valence-band top lies 0.21 eV below r²SCAN's, and its conduction-band bottom 0.05 eV above r²SCAN's, whose gap is 1.13 eV with the supercell's settings. These values leave out spin–orbit coupling, which hardly changes the ground state's gap. Unless it is said below, a deep level stays put while those edges move, so its depth changes by that edge's shift.", "No negative state was found to be stable in the gap (though the crossing (0/−1) lies only 0.16 eV inside the conduction band).", "At a charge of +2, it has 2 S at 2.50 to 2.56 Å, 1 Au at 2.90 Å and 1 In at 2.96 Å, where Au had 2 S at 2.49 Å and 2 In at 2.64 Å (of which 1 In is now 3.14 Å away), and lies 0.5 Å off the site. At a charge of +1, with one unpaired electron, it has 2 S at 2.54 to 2.60 Å, 1 Au at 2.88 Å and 2 In at 2.96 to 2.99 Å, where Au had 2 S at 2.49 Å and 2 In at 2.64 Å, and lies 0.6 Å off the site. At a charge of 0, it has 2 S at 2.56 to 2.62 Å, 1 Au at 2.85 Å and 2 In at 2.95 to 3.03 Å, where Au had 2 S at 2.49 Å and 2 In at 2.64 Å, and lies 0.8 Å off the site.", "These energies put the crystal 42 meV per atom above its competing phases of other formulas, so it is taken as level with them, which narrows the chemical potentials' range or fixes them.", "At a charge of +1 the defect can capture a hole from the valence-band top, which frees 0.93 eV. The atoms then move, by 5.5 amu^½ Å in mass-weighted distance, and give 0.24 eV to phonons, so the emission peaks at 0.69 eV. Of that relaxation, 0.04 eV is the correction for the cell's size, mostly for the ions' polarisation beyond it. The motion and its forces are only those within the cell. By the forces that set off that motion, the phonons' mean energy is 16 meV, and so the Huang–Rhys factor is 15. That makes the band 0.14 eV wide at half its height in the cold, and 0.27 eV at 300 K. The two states' parabolas cross 0.49 eV up, which is the classical barrier to capture without light. Any error in HSE06's gap passes into these energies. Stiff modes rule the phonons' mean energy, so the Huang–Rhys factor is a lower bound. In our tests in GaN, this method's emission peaks were 0.15 to 0.9 eV too low.", "With the Fermi level less than 0.15 eV above the valence-band top its energy is below zero, so it would form until it had pushed the Fermi level back.", "At a charge of −1 and −2, where it isn't stable, the last carriers may be the band's own, which only so small a cell holds near the defect. The charge +1 is stable by only 0.03 eV, which is within this method's error, so it may not be stable at all. Only the nearest neighbours are listed, so longer bonds may be left out."], "on_the_method": {"known_error": "This sort of defect wasn't checked systematically, but donors' levels deeper than 0.1 eV were 0.4 eV from measured ones on average, and anion vacancies' 0.6 eV; formation energies were 0.5 eV off for Schottky and Frenkel pairs, nearly all in halides, and a like calculation of neutral oxygen vacancies was 0.8 eV off."}}, "run_times": {"this_property": ["Our DFT code, r²SCAN single point (12 atoms, 36 k-points): 12 s on 4 vCPUs (Intel Xeon).", "Our DFT code, HSE06 single point with band energies (12 atoms, 64 k-points, bands at 7 k-points): 3.3 min on 16 vCPUs (AMD EPYC).", "Our DFT code, r²SCAN single point with band energies (12 atoms, 80 k-points, bands at 4 k-points): 20 s on 4 vCPUs (Intel Xeon).", "Our DFT code, r²SCAN DFPT Γ-point phonons, permittivity and Born charges with their ground state (12 atoms, 90 k-points, 7×7×7 k-mesh for the density and further k-points of its own for the field's response): 2.1 min on 16 vCPUs (AMD EPYC).", "pydefect, finite-size charge corrections, 20 runs: 1 to 3 s each on 4 vCPUs (AMD EPYC), summing to 34 s.", "Its runs, timed or not, include those on the perfect crystal, and any on an element, but not those behind its hull of competing phases."]}}